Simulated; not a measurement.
{"formula": "Ba2CaCu2ZnO6", "space_group": "P4/mmm", "property": "refractive index and optical absorption", "method": {"name": "r²SCAN by independent particles, moved to HSE06's gap, without excitons, local fields, phonons or spin–orbit coupling", "program": "dft", "known_error": "We have no test on magnets, and in our tests on 54 other crystals with direct gaps over 1.2 eV, it missed the refractive index measured below the gap by 3% on average."}, "notes": ["The onsets share the error of HSE06's gap. In our tests on nine magnetic oxides of copper, HSE06's gap was always wider than the measured one, by 1.4 eV on average.", "The remaining notes are on the crystal's structure and ground state.", "r²SCAN can choose the wrong magnetic order, or give one to a crystal that really has none."], "caution": "Some of these results are doubtful; see the notes after them.", "structure": {"cell": {"a": 3.861, "c": 12.456}, "sites": [["Ba", "2g", 0, 0, 0.2785], ["Ca", "1a", 0, 0, 0], ["Cu", "2h", 0.5, 0.5, 0.1201], ["Zn", "1d", 0.5, 0.5, 0.5], ["O", "2h", 0.5, 0.5, 0.3599], ["O", "4i", 0, 0.5, 0.1251]], "relaxed_in": "r²SCAN", "starting_structure": "a calculated one from the Alexandria database"}, "values": {"refractive_index_at_long_wavelengths": 2.27, "electronic_permittivity": 5.14, "refractive_index_at_589_nm": 2.66, "refractive_index_at_589_nm_by_polarisation": {"across c": 2.91, "along c": 2.08}, "birefringence_at_long_wavelengths": 0.373, "birefringence_at_589_nm": 0.827, "abbe_number": null, "onset_of_direct_absorption_at_1_per_μm_eV": 2.59, "onset_above_band_gap_eV": 0.37, "onset_of_direct_absorption_at_10_per_μm_eV": 2.61, "direct_absorption_at_589_nm_per_μm": 0, "efficiency_of_an_ideal_solar_cell_0.5_μm_thick_by_direct_absorption_percent": 9.1}, "ground_state": {"method": "r²SCAN", "program": "dft", "energy_above_hull_meV_per_atom": 59, "magnetic_order": "antiferromagnetic"}, "notes_on_the_results": {"notes": ["Every transition is moved up by 1.40 eV, which makes the least direct gap 2.58 eV, as in HSE06. The band gap in HSE06 is 2.22 eV, and without phonons nothing is absorbed between the two.", "The transition across r²SCAN's least direct gap is weak: its Kane energy 2|p|²/m is 0.01 eV, as a mean over polarisations (0.02 across c and 0.00 along c). Several states lie at each end, and the Kane energy is summed over those at one end. The first transition at that point whose mean Kane energy is 1 eV or more lies 2.78 eV higher. But absorption is strong just above that gap, so the transition across the least direct gap doesn't describe the edge.", "Some polarisation reaches 1 per μm at 2.58 eV, and at 2.72 eV all of them do, a spread of 0.13 eV. By axis, it is first reached at 2.58 eV across c and 2.72 eV along c.", "Up to 10 eV, the mean ε₂, smoothed by 0.1 eV, has peaks of 13 at 2.7 eV, 3.1 at 5.6 eV, 3.8 at 7.5 eV and 3.9 at 9.3 eV.", "The mean index rises by 1.1574 from 656 to 486 nm, for an Abbe number of 1.4, which doesn't count, since the crystal absorbs at or near those wavelengths.", "Sunlight (AM1.5G) offers 10.3 mA/cm² above the band gap of 2.22 eV, of which a film 500 nm thick on a mirror, with no reflection at its front, absorbs 5.2 by direct transitions. With only the radiative loss of a perfect absorber with that gap, a film's efficiency would be 9.1%. With so indirect a gap a real film also absorbs with a phonon's help, as silicon does, and could be far more efficient. That is as uncertain as the absorption near the edge.", "The shift exceeds the gap that it corrects, so the strength of the absorption near the edge is uncertain. Where that absorption is strong, the index is uncertain too, even at long wavelengths. In a magnet one shift for all transitions is crude, and those within an ion's own shell, which colour many such crystals, are missing.", "The remaining notes are on the crystal's structure and ground state.", "Without a U, the gap in r²SCAN of a compound with moments on an open d shell can be several times too narrow."]}, "run_times": {"this_property": ["HSE06 single point with band energies (24 atoms, 18 k-points, bands at 5 k-points, spin-polarised): 67 s on 16 vCPUs (AMD EPYC).", "r²SCAN single point with independent-particle optics, 2 runs (24 atoms, 100 k-points, spin-polarised): 22 s (1 k-point for the optics, 62 empty bands) and 14 min (107 empty bands, k·p interpolation between the k-points) on 16 vCPUs (AMD EPYC).", "Together these used 4.1 vCPU-hours."]}}